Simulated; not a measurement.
{"formula": "CoIrAsO6", "space_group": "P-31c", "property": "band gap", "method": {"name": "HSE06, without phonons or spin–orbit coupling", "program": "dft", "known_error": "In our tests on 44 magnetic insulators of 3d metals, HSE06 missed the measured gap, mostly an edge of absorption, by 0.7 eV on average, and was usually too wide."}, "notes": ["The least direct gap is taken within one spin.", "HSE06's band edges were sought on its k-mesh, at points where the ground state's bands lie at or near their edges, and where its own levels pointed to a narrower gap. So a place that symmetry doesn't fix is usually taken from those bands, and is only rough.", "HSE06 with spin–orbit coupling isn't set up here for magnets.", "Spin–orbit coupling, which is left out, may change this gap.", "An atomic sphere holds only a third to three quarters of a 4d or 5d ion's spin.", "Coordinates of k are in the reciprocal axes of the conventional cell.", "The remaining notes are on the crystal's structure and ground state.", "The magnetic orders were compared without spin–orbit coupling, which is strong on Ir, and can change which is lowest.", "r²SCAN+U can choose the wrong magnetic order, or give one to a crystal that really has none."], "caution": "Some of these results are doubtful; see the notes after them.", "values": {"band_gap_eV": 0.51, "gap_type": "indirect", "valence_top_at": "near k = (0.33, 0.33, 0.21)", "conduction_bottom_at": "M", "least_direct_gap_eV": 0.62, "least_direct_gap_at": "near k = (0.33, 0.33, 0.21)", "band_gap_with_spin_orbit_eV": null, "sizes_of_the_largest_moments_within_atomic_spheres_μB": {"Co": 2.62, "Ir": 0.84}}, "structure": {"cell": {"a": 4.98, "c": 8.719}, "sites": [["Co", "2b", 0, 0, 0], ["Ir", "2c", "1/3", "2/3", 0.25], ["As", "2d", "2/3", "1/3", 0.25], ["O", "12i", 0.0165, 0.3623, 0.6344]], "relaxed_in": "r²SCAN+U (U = 2.3 eV on Co)", "starting_structure": "a calculated one from the Alexandria database"}, "ground_state": {"method": "r²SCAN+U", "program": "dft", "energy_above_hull_meV_per_atom": 61, "band_gap_eV": 0.0, "band_gap_with_spin_orbit_eV": 0.0, "magnetic_order": "ferrimagnetic", "kind_of_order_is_decided_in_this_method": false}, "notes_on_the_results": {"notes": ["Those differ slightly, which adds to the error of any difference between the runs, and can by itself fail a check.", "Both edges belong to the majority spin.", "HSE06 can hold up moments and open a false gap in a compound of a 4d or 5d metal that is really a metal, as many ruthenates and molybdates are.", "The structure was relaxed as a metal's, since r²SCAN+U leaves it no gap.", "The remaining notes are on the crystal's structure and ground state.", "The magnetic order is undecided, since the lowest states are too close to rank with confidence.", "The Co and Ir ions lie on a symmetry axis and, by a rough count from the net moment, may have their d level partly filled, and no run started from a Jahn–Teller distortion that alternates from ion to ion. So r²SCAN+U could have missed a gap that needs such a distortion, or an order of the orbitals or charges.", "The crystal comes out as a metal with its U, which suits insulators: a U favours moments, and an order of charges or orbitals that would open a gap can be missed."]}, "run_times": {"this_property": ["HSE06 single point with band energies, 3 runs (18 atoms, 75 k-points, spin-polarised): from 80 s to 1.9 min (both of those: bands at 13 k-points) on 16 vCPUs (AMD EPYC), summing to 5.0 min.", "PBEsol+U single point (18 atoms, 18 k-points, spin-polarised): 12 s on 4 vCPUs (AMD EPYC).", "PBEsol+U search for the lowest filling of the orbitals (18 atoms, 18 k-points, spin-polarised, light settings): 6.4 min on 4 vCPUs (AMD EPYC).", "PBEsol+U single point (18 atoms, 18 k-points, spin-polarised): 8 s on 4 vCPUs (AMD EPYC).", "Together these used 1.8 vCPU-hours."]}}